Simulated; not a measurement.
{"formula": "Ca2CoRh2Ir2B4", "space_group": "Fmmm", "property": "optical response and colour of a metal", "method": {"name": "r²SCAN", "program": "dft", "known_error": "In our tests on 21 metals, its reflectance near 633 nm missed the measured one by 4 percentage points in the median, but by 19 to 28 in copper, TiN and AuAl₂, and in an earlier test by 38 in VN."}, "notes": ["The spectrum is that of independent particles, without local fields or spin–orbit coupling. The free electrons' damping isn't calculated, but taken as 0.1 eV. The transitions between bands are smeared by 0.1 eV, and their lifetimes, which would smooth peaks and dips, are left out.", "A reflectance is a flat surface's at normal incidence, and the colour is that of its mirror reflection in daylight. They and ε are means over polarisations. The film is free-standing and has that mean ε, and the sunlight is AM1.5G. The sphere is far smaller than the wavelength, and a value for a range is a mean over photon energy.", "The lowest plasmon is taken as the first energy at which ε₁ rises through zero with an ε₂ under 2, or under 5 if that zero is sharp. The strongest peak of energy loss can lie far higher.", "The remaining notes are on the crystal's structure and ground state.", "r²SCAN puts the magnetic metals Cr, Fe and Co too low in energy beside many of their compounds, so one that has been made can seem unstable, most of all where that element is among its competing phases."], "values": {"unscreened_plasma_energy_of_free_electrons_eV": 3.26, "least_unscreened_plasma_energy_over_polarisations_eV": 2.34, "polarisation_of_plasmon_and_onset": "along c", "lowest_plasmon_eV": 7.9, "interband_onset_eV": null, "reflectance_percent": {"450 nm": 45, "550 nm": 51, "633 nm": 53, "650 nm": 53}, "permittivity_at_633_nm": {"ε1": 3.4, "ε2": 22}, "interband_ε2": {"0.5 eV": 16, "0.75 eV": 16, "1 eV": 20, "1.25 eV": 24, "1.5 eV": 30, "2 eV": 22, "3 eV": 12, "5 eV": 7.3}, "colour_CIELAB": {"L*": 77, "a*": 0, "b*": 6, "C*": 6}, "sunlight_absorbed_by_an_opaque_piece_percent": 49, "daylight_through_a_10_nm_film_percent": 25, "width_of_hyperbolic_range_eV": 0.12, "absorption_of_a_small_sphere_in_water_um2_per_um3": {"400 to 700 nm": 16, "700 to 1350 nm": 4.3}, "mean_interband_ε2_from_800_to_2500_nm": 21}, "structure": {"cell": {"a": 5.494, "b": 9.342, "c": 11.193}, "sites": [["Ca", "8i", 0, 0, 0.3605], ["Co", "4a", 0, 0, 0], ["Rh", "8f", 0.25, 0.25, 0.25], ["Ir", "8e", 0.25, 0.25, 0], ["B", "16m", 0, 0.1528, 0.1281]], "relaxed_in": "r²SCAN", "starting_structure": "a calculated one from the Open Quantum Materials Database"}, "ground_state": {"method": "r²SCAN", "program": "dft", "energy_above_hull_meV_per_atom": 79, "magnetic_order": "none"}, "notes_on_the_results": {"notes": ["The free electrons' plasma energy is 3.26 eV (3.2 along a, 2.3 along b and 4.0 along c). The plasmon is given for light polarised along c, where the crystal conducts best. That polarisation's ε₁ first rises through zero at 0.79 eV, but with an ε₂ of 13 that is too damped to count as a plasmon. The lowest zero that is sharp, or has little loss, is the plasmon at 7.90 eV. By axis, the lowest plasmons are: none under 8 eV (a zero at 0.57 eV is too damped) along a, none under 8 eV (a zero at 0.41 eV is too damped) along b and 7.90 eV (a zero at 0.79 eV is too damped) along c.", "Up to 8 eV, the mean ε₂ of the transitions between bands has a local peak of 30 at 1.5 eV. For light polarised along c, the ε₂ of the transitions between bands is already over 1 at 0.3 eV, the lowest energy that is looked at, so no onset is given. A clear window, in which it stays under 1 just above the plasmon, is looked for only where the plasmon lies under 5 eV.", "At 633 nm, depending on the polarisation, it reflects 51% along a, 56% along b and 52% along c, a contrast of 5 points.", "The absorption of a small sphere of it in water has no strong, clear peak between 0.5 and 5 eV, but rises to 48 μm² per μm³ by 5 eV. The sphere's plasmon needs ε₁ near −3.5 and a small ε₂.", "From 0.54 eV to 0.66 eV the crystal is hyperbolic: ε₁ is negative for one polarisation and positive for another, and in both larger in size than ε₂. The loss matters least at 0.60 eV, where ε is 3.0 + 16i along a, 21 + 13i along b and −28 + 25i along c. Its lower end is set by the negative ε₁, and just beyond it ε is −37 + 37i along c. Its upper end is set by the negative ε₁, and just beyond it ε is −17 + 17i along c."]}, "run_times": {"this_property": ["r²SCAN single point with independent-particle optics (11 atoms, 384 k-points, 192-point k-mesh for the optics, 140 bands, k·p interpolation between the k-points): 99 s on 4 vCPUs (Intel Xeon)."]}}